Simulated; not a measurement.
{"formula": "InNbS2", "space_group": "P6_3/mmc", "property": "optical response and colour of a metal", "method": {"name": "r²SCAN", "program": "dft", "known_error": "In our tests on 21 metals, its reflectance near 633 nm missed the measured one by 4 percentage points in the median, but by 19 to 28 in copper, TiN and AuAl₂, and in an earlier test by 38 in VN."}, "notes": ["The spectrum is that of independent particles, without local fields or spin–orbit coupling. The free electrons' damping isn't calculated, but taken as 0.1 eV. The transitions between bands are smeared by 0.1 eV, and their lifetimes, which would smooth peaks and dips, are left out.", "A reflectance is a flat surface's at normal incidence, and the colour is that of its mirror reflection in daylight. They and ε are means over polarisations. The film is free-standing and has that mean ε, and the sunlight is AM1.5G. The sphere is far smaller than the wavelength, and a value for a range is a mean over photon energy. The dip is the lowest clear local minimum from 390 to 750 nm, and its place is only rough.", "The lowest plasmon is taken as the first energy at which ε₁ rises through zero with an ε₂ under 2, or under 5 if that zero is sharp. The strongest peak of energy loss can lie far higher. Over 8 eV ε₁ often grazes zero, so the plasmon can be many eV wide, and another zero could have counted. Its energy hasn't been tested against measurement."], "values": {"unscreened_plasma_energy_of_free_electrons_eV": 2.38, "least_unscreened_plasma_energy_over_polarisations_eV": 2.01, "polarisation_of_plasmon_and_onset": "across c", "lowest_plasmon_eV": 19.18, "interband_onset_eV": null, "reflectance_percent": {"450 nm": 47, "550 nm": 42, "633 nm": 36, "650 nm": 36}, "permittivity_at_633_nm": {"ε1": 8.6, "ε2": 9.7}, "dip_in_reflectance": {"wavelength_nm": 670, "reflectance_percent": 36}, "interband_ε2": {"0.5 eV": 29, "0.75 eV": 23, "1 eV": 20, "1.25 eV": 15, "1.5 eV": 11, "2 eV": 9.6, "3 eV": 11, "5 eV": 15}, "colour_CIELAB": {"L*": 70, "a*": -5, "b*": -6, "C*": 8}, "sunlight_absorbed_by_an_opaque_piece_percent": 57, "daylight_through_a_10_nm_film_percent": 33, "width_of_hyperbolic_range_eV": 0.0, "absorption_of_a_small_sphere_in_water_um2_per_um3": {"400 to 700 nm": 11, "700 to 1350 nm": 6.4}, "mean_interband_ε2_from_800_to_2500_nm": 19}, "structure": {"cell": {"a": 3.361, "c": 16.646}, "sites": [["In", "2a", 0, 0, 0], ["Nb", "2b", 0, 0, 0.25], ["S", "4f", "1/3", "2/3", 0.1564]], "relaxed_in": "r²SCAN", "starting_structure": "a calculated one from the Open Quantum Materials Database"}, "ground_state": {"method": "r²SCAN", "program": "dft", "energy_above_hull_meV_per_atom": 43, "magnetic_order": "none"}, "notes_on_the_results": {"notes": ["The free electrons' plasma energy is 2.38 eV (2.5 across c and 2.0 along c). The plasmon is given for light polarised across c, where the crystal conducts best. That polarisation's ε₁ first rises through zero at 0.42 eV, but with an ε₂ of 49 that is too damped to count as a plasmon. The lowest zero that is sharp, or has little loss, is the plasmon at 19.18 eV.", "Up to 8 eV, the mean ε₂ of the transitions between bands has local peaks of 16 at 2.5 eV and 15 at 4.9 eV. For light polarised across c, the ε₂ of the transitions between bands is already over 1 at 0.3 eV, the lowest energy that is looked at, so no onset is given. A clear window, in which it stays under 1 just above the plasmon, is looked for only where the plasmon lies under 5 eV.", "At 633 nm, by axis, ε is 8.3 + 13i across c and 9.4 + 3.2i along c. Depending on the polarisation, it reflects 41% across c and 27% along c, a contrast of 13 points by the unrounded values.", "Between 0.5 and 5 eV, a small sphere of it in water absorbs with its most prominent peak at 3.72 eV, where its cross-section for each volume is 35 μm² per μm³ and ε is −0.31 + 7.9i for the polarisation that absorbs most. The sphere's plasmon needs ε₁ near −3.5 and a small ε₂.", "From 4.98 eV to 5.67 eV, ε₁ is negative for one polarisation and positive for another, and that is the widest of several such stretches. But to count as hyperbolic it has to be larger in size than ε₂ in both, and no such range is 0.05 eV wide. Within that stretch it comes nearest at 5.28 eV, where ε is −3.3 + 10i across c and 4.8 + 14i along c.", "The remaining notes are on the crystal's structure and ground state.", "The crystal lies 43 meV per atom above another structure of this formula, one from the Materials Project in space group P-6m2."]}, "run_times": {"this_property": ["r²SCAN single point with independent-particle optics (8 atoms, 507 k-points, 97 bands, k·p interpolation between the k-points): 83 s on 4 vCPUs (Intel Xeon)."]}}